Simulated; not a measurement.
{"formula": "Ag4Al5", "space_group": "Cm", "property": "relaxed structure and formation energy", "method": {"name": "r²SCAN", "program": "dft", "known_error": "On alloys and other crystals with few anions or none in our tests, it missed measured formation enthalpies by 0.05 eV per atom and volumes by 1.5% on average. Its competing phases and elements may have used any of our builds. Put on one zero, their energies agreed within 0.13 meV per atom in nine of ten, but about one magnetic run in fifty ended in another state."}, "notes": ["A learned potential took the relaxation's first steps, and DFT finished it. No distortion of lower symmetry was looked for, except any that an order of spins or orbitals brings, so the crystal may be unstable against one.", "The hull is built from a list of measured and predicted phases of these elements, in the same method. Most of those were relaxed by a learned potential and then loosely by DFT, which in a few left the potential's cell as it was.", "In our tests the cohesive energies of 22 transition metals missed by 0.4 eV per atom on average, and a compound carries its elements' errors in proportion.", "The states at the Fermi level are averaged over about 0.1 eV.", "A label such as Ag1 counts that element's sites, in the structure's order.", "The formation energy is relative to fcc Ag and fcc Al."], "values": {"formation_energy_eV_per_atom": -0.002, "energy_above_hull_meV_per_atom": 37, "cohesive_energy_eV_per_atom": 3.27, "band_gap_eV": 0.0, "states_at_fermi_level_per_eV_per_atom": 0.3, "unenhanced_sommerfeld_coefficient_mJ_per_K2_per_mol_of_atoms": 0.7, "density_g_per_cm3": 6.36, "volume_Å3_per_atom": 16.43, "magnetic_order": "none", "dimensions_of_bonding": 3, "is_polar": true, "nearest_neighbours_Å": {"Ag–Al": 2.67, "Al–Al": 2.75}, "neighbours": {"Ag1": "5 Al (1 at 2.74, 2 at 2.78 and 2 at 2.80 Å) and 7 Ag at 2.90 to 2.99 Å [cuboctahedron]", "Ag2": "9 Al at 2.67 to 3.09 Å and 3 Ag (2 at 2.88 and 1 at 2.90 Å) [cuboctahedron]", "Ag3": "5 Al at 2.73 to 2.97 Å and 7 Ag (2 at 2.88, 4 at 2.91 and 1 at 2.97 Å) [cuboctahedron]", "Ag4": "7 Al at 2.68 to 2.95 Å and 5 Ag (2 at 2.90, 2 at 2.91 and 1 at 2.99 Å) [cuboctahedron]", "Al1": "4 Ag (1 at 2.67, 1 at 2.74 and 2 at 2.78 Å) and 8 Al at 2.82 to 3.06 Å [cuboctahedron]", "Al2": "4 Ag (1 at 2.73, 2 at 2.84 and 1 at 2.95 Å) and 8 Al at 2.75 to 3.08 Å [cuboctahedron]", "Al3": "6 Al at 2.75 to 3.06 Å and 6 Ag at 2.78 to 2.95 Å [cuboctahedron]", "Al4": "3 Al (1 at 2.78 and 2 at 2.88 Å) and 9 Ag at 2.80 to 3.09 Å [cuboctahedron]", "Al5": "3 Ag (1 at 2.68 and 2 at 2.79 Å) and 9 Al at 2.78 to 3.08 Å [cuboctahedron]"}, "lowest_mixture_of_other_formulas": [{"formula": "AgAl", "space_group": "Pmmn", "share_of_atoms": 0.889, "formation_energy_eV_per_atom": -0.043, "structure_is_from": "Alexandria"}, {"formula": "Al", "share_of_atoms": 0.111}], "energy_above_that_mixture_meV_per_atom": 37}, "structure": {"cell": {"a": 9.449, "b": 3.949, "c": 8.311, "beta": 107.49}, "sites": [["Ag", "2a", 0, 0, 0], ["Ag", "2a", 0.0015, 0, 0.3495], ["Ag", "2a", 0.3299, 0, 0.1217], ["Ag", "2a", 0.668, 0, 0.8787], ["Al", "2a", 0.0023, 0, 0.6709], ["Al", "2a", 0.3289, 0, 0.4495], ["Al", "2a", 0.3413, 0, 0.7842], ["Al", "2a", 0.6591, 0, 0.2188], ["Al", "2a", 0.6701, 0, 0.5574]], "relaxed_in": "r²SCAN", "before_relaxation": {"source": "a calculated one from the Alexandria database", "space_group": "Cm", "cell": {"a": 9.584, "b": 3.992, "c": 8.374, "beta": 107.48}, "sites": [["Ag", "2a", 0, 0, 0], ["Ag", "2a", 0.0024, 0, 0.3511], ["Ag", "2a", 0.3285, 0, 0.1241], ["Ag", "2a", 0.6691, 0, 0.8777], ["Al", "2a", 0.0043, 0, 0.672], ["Al", "2a", 0.3304, 0, 0.4516], ["Al", "2a", 0.3424, 0, 0.7856], ["Al", "2a", 0.6577, 0, 0.2186], ["Al", "2a", 0.6691, 0, 0.5569]]}}, "notes_on_the_results": {"notes": ["Another structure of this formula, one from Alexandria in space group P-1, lies 2 meV per atom above the crystal, which counts as a tie, and has nearly the same volume.", "No lower state came from starting with parallel spins."]}, "run_times": {"relaxation_and_ground_state": ["The learned potential PET-MAD, first guess at the structure, which DFT may not use (9 atoms): 11 s on 4 vCPUs (Intel Xeon).", "r²SCAN single point, 2 runs (9 atoms): 11 s (240 k-points, light settings) and 17 s (72 k-points, spin-polarised) on 4 vCPUs.", "r²SCAN single point, 3 runs (9 atoms): from 8 s (240 k-points, spin-polarised, light settings) to 12 s (675 k-points) on 16 vCPUs (AMD EPYC), summing to 28 s.", "r²SCAN relaxation, 2 runs (9 atoms): 17 s (675 k-points, 5 steps) and 31 s (288 k-points, 7 steps) on 16 vCPUs.", "r²SCAN single point with band energies (9 atoms, 320 k-points, bands at 432 k-points): 11 s on 16 vCPUs (AMD EPYC).", "Together these used 26 vCPU-minutes."]}}